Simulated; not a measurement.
{"fragment": "Al(CH3)Cp", "formula": "AlC6H8", "abbreviations": {"Cp": "cyclopentadienyl, C5H5"}, "face": "Ni₂Al₃(10-11)", "about": "Part of a network of reactions for the thermal atomic layer deposition of Ni2Al3 on itself. The slab was cut from the crystal at rev-vdW-DF2's lattice (a = 4.023, c = 4.895 Å), and is 8.5 Å thick, with its lowest 56% of atoms held and Al outermost. In rev-vdW-DF2 it had the lowest surface energy of 27 endings of 9 low-index faces that aren't polar, each in its smallest cell, at chemical potentials midway between those of the film's equilibria with its two neighbouring solids. In rev-vdW-DF2's tests of this slab with Cl, CO and an adatom, a finer k-mesh than the energies' moved an energy of adsorption by up to 0.01 eV (0.9%), a wider cell (where the site was the same) by 0.01 eV (0.9%), and more held layers by 0.04 eV (2.9%), where the percentages are of those energies' mean size.", "method": "Plane-wave PAW DFT. rev-vdW-DF2 made the structures and vibrations, from starts that learned potentials proposed, and r²SCAN+rVV10, optB88-vdW and RPBE are single points on those structures. optB88-vdW is close kin to rev-vdW-DF2, so their agreement shows little, and RPBE has no dispersion, so it binds large fragments too weakly. A star marks what is adsorbed. Each fragment is alone in its cell on a clean face, where a film that grows is crowded and rough. Energies are electronic, with no zero-point energy unless they say so. The slab is Al60Ni30, with its lowest 50 atoms held, in a cell of 1.21 nm² by 25 Å, with a dipole correction. Its k-mesh is 2×2 shifted for structures and 3×3 for energies, which are extrapolated from a Gaussian smearing of 0.2 eV. Each energy had a search for lower electronic states. rev-vdW-DF2's also tested for a magnet, and the other methods have spin only where it found one. Free molecules and solids were relaxed in rev-vdW-DF2 too, in cells and meshes of their own, and each method has one cutoff for them and the slab. Atoms count as bonded within 1.22 times the sum of their covalent radii plus 0.1 Å, and hollows of different stacking aren't told apart. Wavenumbers are with the slab held still, so by the reduced mass the stretch of a bond to one of its atoms is too low, by up to about half where that atom is much the lighter.", "search": "The learned potential PET-MAD relaxed 112 starts, which were made by docking it at random sites. It then tried 96 changes to the lowest. Another learned potential relaxed 144 more starts. DFT relaxed 5 of the proposed structures.", "known_errors": ["Against 9 binding energies of H, O and small molecules on Ru, Rh and Ir, derived from measurements, the mean absolute error was 0.33 eV (29% of the mean size) in rev-vdW-DF2, 0.49 (43%) in r²SCAN+rVV10, 0.33 (29%) in optB88-vdW and 0.29 (25%) in RPBE. In rev-vdW-DF2, all of them were too strong. RPBE's error is mostly that of NH₃ and two alkanes, which it binds too weakly or not at all. In rev-vdW-DF2, 7 differences between them of over 0.2 eV (0.61 on average) were 25% off, and 100% had the right sign. So rev-vdW-DF2 missed our pass mark (0.2 eV and 25%, with differences under 50% off and 85% right in sign). Trends between faces are barely tested. No measured case had a halogen, a precursor or a large ligand, or was on Mo or a compound.", "In all 26 whole reactions that were checked against tabulated enthalpies (of metal halides, carbonyls and RuO₄), all four methods put the way from the gaseous precursor to the film too far uphill, by a mean 1.6 to 1.9 eV a molecule (47% to 57% of the mean size). Their spread doesn't show this error, and how it's shared among the steps is unknown.", "A random 75 early fragments were searched again, about three times as hard and from another seed. In rev-vdW-DF2 that found a state over 0.1 eV lower (3% of a mean formation energy) in 6 of them, by at most 0.8 eV. The larger ones among them had had about 50 to 65 starts on PET-MAD, where later ones have 112."], "first_starts_that_became_something_else_on_PET-MAD": {"Al(Cp)* + CH3*": 28, "Al(CH3)* + (Cp)*": 2}, "formation_energy_eV": {"reaction": "Al(solid) + 6 CH4(g) → Al(CH3)(Cp)* + 8 H2(g)", "rev-vdW-DF2": 5.23, "r²SCAN+rVV10": 5.95, "optB88-vdW": 5.04, "RPBE": 6.99, "range": "1.95 eV, 34% of their mean size (0.91 eV without RPBE)", "signs": "agree"}, "in_rev-vdW-DF2": {"bonded": "Al to 4 Al; C to 1 Al (×3)", "bonds_to_the_slab_Å": {"Al1–Al(s)": [2.59, 2.61, 2.74, 2.76], "C2–Al(s)": [2.18], "C6–Al(s)": [2.09], "C8–Al(s)": [2.06]}, "own_bonds_Å": {"Al1–C2": 2.21, "C6–C8": 1.56, "C8–C10": 1.49, "C10–C12": 1.36, "Al1–C14": 2.0, "C6–C14": 1.56, "C12–C14": 1.49}, "bader_charge_e": "not given, as its basins were doubtful", "work_function_eV": {"clean": 3.87, "with_it": 3.72}, "largest_move_of_a_slab_atom_Å": 0.41, "poses_and_their_eV_above_it_on_the_structures_mesh": [["Al to 4 Al; C to 1 Al (×3)", 0.0], ["Al to 4 Al; C to 1 Al (×3)", 0.02], ["Al to 4 Al; C to 1 Al (×2); C to 2 Al", 0.49]], "structure_Å": "Al1 0.00 0.00 1.89; C2 1.15 1.82 2.36; H3 1.41 1.16 3.21; H4 2.12 2.33 2.18; H5 0.45 2.59 2.72; C6 -0.92 -2.49 2.21; H7 -1.94 -2.51 2.62; C8 -0.27 -3.90 2.13; H9 -0.77 -4.66 2.77; C10 1.13 -3.65 2.58; H11 1.90 -4.43 2.63; C12 1.31 -2.40 3.08; H13 2.25 -2.03 3.50; C14 0.04 -1.61 3.08; H15 -0.31 -1.41 4.11; Al(s) -1.70 0.84 0.10; Al(s) 1.55 -1.06 -0.10; Al(s) 1.07 1.64 0.19; Al(s) -1.09 -1.90 0.22; Al(s) -0.34 -4.65 0.21"}, "run_times": ["a search for a fragment's poses with the learned potential PET-MAD (105 atoms): 1,024 s on 16 vCPUs (AMD EPYC).", "relaxations with a learned potential, and not DFT (105 atoms): 40 s on one shared H100.", "rev-vdW-DF2 relaxation of a slab, 6 runs (90 to 105 atoms): 31 to 235 s each on 16 vCPUs (AMD EPYC, Intel Xeon).", "rev-vdW-DF2 single point on a slab, with a search for lower electronic states, 3 runs (90 to 105 atoms): 43 to 788 s each on 16 vCPUs (Intel Xeon).", "r²SCAN+rVV10 single point on a slab, with a search for lower electronic states, 2 runs (90 to 105 atoms): 135 to 149 s each on 16 vCPUs (AMD EPYC).", "optB88-vdW single point on a slab, with a search for lower electronic states, 2 runs (90 to 105 atoms): 32 to 77 s each on 16 vCPUs (AMD EPYC, Intel Xeon).", "RPBE single point on a slab, with a search for lower electronic states, 2 runs (90 to 105 atoms): 42 to 112 s each on 16 vCPUs (AMD EPYC, Intel Xeon).", "rev-vdW-DF2 force constants of an adsorbate by finite differences in the DFT code, 3 runs (105 atoms): 358 to 489 s each on 16 vCPUs (AMD EPYC)."]}